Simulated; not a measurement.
{"formula": "C10H6AgNO2", "space_group": "P-1", "property": "orbital make-up of the electronic states", "method": {"name": "r²SCAN+rVV10, with Löwdin's projections of the states", "program": "our DFT code", "known_error": "In our tests on 61 crystals, our DFT code and VASP agreed within 0.05 eV on a centre and 1 point on a share nine times in ten, but another choice of orbitals often changes a share by 10 to 60% of itself, and typically moves a centre by 0.1 eV, or by 0.3 for an early metal's d and 0.7 for a metal's p."}, "notes": ["Our DFT code projects the states on free atoms' orbitals, made orthogonal by Löwdin's method, and our own script averages over energy, so counts and shares are approximate.", "A shell's centre is the mean energy of the middle 80% of its filled states, over all its element's atoms, and its marks are the means around their 10% and 90% points. Its count includes its share of the bonds, so a formally empty shell has one too.", "Energies are from the valence-band top, and states are counted down to −12 eV. A shell may have gaps between its marks, so its centre is a mean and needn't be a level. Weight in a distant band can pull a mark far out, and the centre too.", "The shares of the highest filled and the lowest empty state are means over any states that are degenerate with them. Those within 0.3 eV can differ, since a flatter band nearby can outweigh that state.", "The rest of the states lies in shells that aren't named, such as most elements' outer s, or in no orbital, as between the atoms. Most metals' empty p shells aren't projected on, so their neighbours' counts and shares take in part of that weight.", "The remaining notes are on the crystal's structure and ground state.", "r²SCAN+rVV10 puts Cu's and Ag's filled d levels too high, so such a compound's gap is typically 0.6 to 1.1 eV too narrow, and can close."], "caution": "Some of these results are doubtful; see the notes after them.", "values": {"filled_shells": {"Ag 4d": {"electrons_per_atom": 9.8, "centre_eV": -2.23, "lower_mark_eV": -3.6, "upper_mark_eV": -0.8}, "C 2p": {"electrons_per_atom": 2.6, "centre_eV": -5.6, "lower_mark_eV": -9.6, "upper_mark_eV": -1.9}, "O 2p": {"electrons_per_atom": 4.7, "centre_eV": -4.02, "lower_mark_eV": -7.7, "upper_mark_eV": -1.3}, "N 2p": {"electrons_per_atom": 3.5, "centre_eV": -4.65, "lower_mark_eV": -9.3, "upper_mark_eV": -1.2}, "H 1s": {"electrons_per_atom": 0.7, "centre_eV": -6.53, "lower_mark_eV": -10.0, "upper_mark_eV": -4.0}}, "shares_within_0.3_eV_of_the_valence_band_top_percent": {"Ag 4d": 57, "O 2p": 22, "N 2p": 9, "C 2p": 4, "H 1s": 1, "the rest": 7}, "shares_within_0.3_eV_of_the_conduction_band_bottom_percent": {"C 2p": 78, "N 2p": 12, "O 2p": 5, "Ag 4d": 1, "the rest": 4}, "shares_of_the_highest_filled_state_percent": {"Ag 4d": 55, "O 2p": 23, "N 2p": 11, "C 2p": 4, "H 1s": 1, "the rest": 7}, "shares_of_the_lowest_empty_state_percent": {"C 2p": 77, "N 2p": 9, "O 2p": 7, "Ag 4d": 1, "the rest": 6}}, "structure": {"cell": {"a": 7.982, "b": 8.407, "c": 12.176, "alpha": 88.34, "beta": 100, "gamma": 95.98}, "sites": [["Ag", "2i", 0.1138, 0.068, 0.0966], ["Ag", "2i", 0.2891, 0.8937, 0.9668], ["C", "2i", 0.0476, 0.5616, 0.2022], ["C", "2i", 0.0296, 0.4481, 0.7051], ["C", "2i", 0.066, 0.4181, 0.1503], ["C", "2i", 0.0519, 0.7381, 0.7182], ["C", "2i", 0.0813, 0.5996, 0.6625], ["C", "2i", 0.1091, 0.7175, 0.153], ["C", "2i", 0.0974, 0.8913, 0.6758], ["C", "2i", 0.1583, 0.6195, 0.5663], ["C", "2i", 0.1688, 0.9058, 0.5807], ["C", "2i", 0.1998, 0.7695, 0.5254], ["C", "2i", 0.3263, 0.2399, 0.9132], ["C", "2i", 0.3557, 0.5394, 0.9071], ["C", "2i", 0.342, 0.2786, 0.4018], ["C", "2i", 0.3875, 0.3945, 0.862], ["C", "2i", 0.3682, 0.1414, 0.3458], ["C", "2i", 0.3935, 0.4282, 0.3643], ["C", "2i", 0.4727, 0.4027, 0.7731], ["C", "2i", 0.4502, 0.1544, 0.2549], ["C", "2i", 0.4921, 0.6933, 0.7836], ["C", "2i", 0.4756, 0.4462, 0.2702], ["O", "2i", 0.0949, 0.8439, 0.202], ["O", "2i", 0.1713, 0.7071, 0.0655], ["O", "2i", 0.224, 0.2491, 0.9798], ["O", "2i", 0.3824, 0.1142, 0.8859], ["N", "2i", 0.0193, 0.2747, 0.1875], ["N", "2i", 0.4061, 0.6826, 0.8716], ["H", "2i", 0.0493, 0.3399, 0.6647], ["H", "2i", 0.1215, 0.4225, 0.0752], ["H", "2i", 0.0732, -0.0047, 0.7192], ["H", "2i", 0.1811, 0.5135, 0.5247], ["H", "2i", 0.2022, 0.0236, 0.5476], ["H", "2i", 0.2556, 0.7835, 0.4502], ["H", "2i", 0.2864, 0.5351, 0.9763], ["H", "2i", 0.2779, 0.2659, 0.4737], ["H", "2i", 0.3217, 0.0241, 0.3736], ["H", "2i", 0.3726, 0.535, 0.4059], ["H", "2i", 0.4997, 0.2938, 0.7366], ["H", "2i", 0.476, 0.0495, 0.213]], "relaxed_in": "r²SCAN+rVV10", "starting_structure": "a measured one from the Crystallography Open Database"}, "ground_state": {"method": "r²SCAN+rVV10", "program": "our DFT code", "energy_above_hull_meV_per_atom": 229, "magnetic_order": "none"}, "notes_on_the_results": {"notes": ["What a shell has below the lowest energy that is counted, as in the 2s bands of N, O and F, is left out, so its count can be short. That limit may run through a band here, so the marks and centres of H 1s may depend on it.", "The remaining notes are on the crystal's structure and ground state.", "The crystal's relaxation moved far from the starting structure.", "Its volume ends 6% smaller than in the measured structure from which it began. The calculation leaves out thermal and zero-point expansion."]}, "run_times": {"this_property": ["Our DFT code, r²SCAN+rVV10 single point with density of states (80 atoms, 36 k-points, 245-point k-mesh for the density of states): 5.2 min on 16 vCPUs (AMD EPYC)."]}}